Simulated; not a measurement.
{"title": "an adsorbed Cu atom taking Br from the terrace, and leaving as CuBr, on Cu(100) with 1 Br on the cell's terrace", "sort": "a metal adatom's uptake of a ligand, and its desorption", "process": "chemical etching, by neutral molecules or atoms in a vacuum, with no ions, light or solvent", "equation": "*Cu + *Br → CuBr(g)", "notation": "A star marks an atom or group that is bound to the metal, and (g) one molecule in the gas. The adatom is written with every ligand that touches it, whether or not that also touches the terrace.", "surface": "Cu(100), with one Cu adatom as *Cu, and 1 further Br on the terrace in each cell (1.0 per nm²). A learned potential relaxed 132 arrangements, and DFT 1 of the lowest that have just those ligands on the adatom, a further Br near it and a whole terrace. The lowest that kept those ligands and the terrace in DFT began the search for paths. But the energies count from a form that r²SCAN+rVV10 puts about 0.06 eV lower. It came from a later check, which compared the minima that DFT had already met with any new ones that a learned potential proposed and DFT relaxed, with the further Br at any distance. Another may be lower still.", "series": [{"series": "A metal's adatom takes a ligand from the terrace and desorbs (the element that it takes: Br; the atoms of that element that it already has: 0; its other ligands, which are O atoms: 0; the atoms of that element on the cell's terrace: 1)", "what_changes": "the metal and its face", "here": "Cu on Cu(100)"}, {"series": "A metal's adatom takes a ligand from the terrace and desorbs (the metal and its face: Cu on Cu(100); the atoms of that element that it already has: 0; its other ligands, which are O atoms: 0; the atoms of that element on the cell's terrace: 1)", "what_changes": "the element that it takes", "here": "Br"}, {"series": "A metal's adatom takes a ligand from the terrace and desorbs (the metal and its face: Cu on Cu(100); the element that it takes: Br; its other ligands, which are O atoms: 0; the atoms of that element on the cell's terrace: 1)", "what_changes": "the atoms of that element that it already has", "here": 0}], "method": {"slab": "The slab was cut from the bulk crystal, with 4 atomic layers. The lowest 2 are held at the bulk's places. For this record DFT relaxed all but the 32 held atoms of the slab's 66 (Cu₆₅Br), in a periodic cell of 10.07 by 10.07 Å at 90° (1.01 nm²) that is 20 Å high.", "dft": "Plane-wave PAW DFT, with a cutoff of 510 eV (around which the plane waves fade out), a 4×4 mesh of k-points shifted from Γ by 0.5 and 0.5 of a step, Gaussian smearing of 0.2 eV and a dipole correction. Each gas is one molecule in a box, at the same cutoff. Structures were converged on r²SCAN+rVV10's own forces, to 0.03 eV/Å unless a doubt says otherwise, by our optimiser, in which a learned potential only chooses the next point. Each energy is then a single point with a search for lower electronic states, magnetic ones included. The values in rev-vdW-DF2 and RPBE are such single points on r²SCAN+rVV10's structures, and not those methods' own minima or saddles. RPBE has no dispersion term, so can put a state that dispersion binds, as it does a large adsorbed molecule, far too high.", "search": "Paths were searched with the potential PET-MAD (PET-MAD-S 1.6, learned from r²SCAN without spin), with D3(BJ) added. From 2 choices of reacting atoms it relaxed 95 poses with the bonds half made, tried to climb from 2 of them to saddles, and drove the bonds from 10 other starts, and found 12 paths, repeats included. The choices were of these sorts: with Br pulled along the terrace; with Br pulled off the terrace. 6 of the lowest paths were then tried in DFT. The record gives the lowest, preferring those without side reactions. Each saddle has a negative curvature in DFT, and was followed down on both sides. A lower path, or another reaction altogether, may exist. Beside those counts, a second search from 22 new starts, with another learned potential, offered DFT two further paths. The path leaves out a move of over 1 Å on the terrace. So a learned potential tried 69 hops, turns and uptakes, in search of a whole route, with any minima that the terrace's symmetry or an exchange of like atoms relates taken as one. DFT sized 1 route, by a few steps of relaxation at new minima, and across the proposed modes of new saddles.", "zero_point_terms": "They are harmonic, from the vibrations of 9 atoms at and around the reacting bonds, with all the others held.", "warnings": "The optimiser's points go through the program's interface for dynamics, which can warn of a trajectory's energy whenever the search jumps to an unrelated structure. A real change of electronic state at a given structure shows against its single point, and is then listed as a doubt."}, "known_errors": ["This sort of step hasn't been checked against measurements. In a related check of 14 measured bonds of H, O, Cl and I atoms to metals, r²SCAN+rVV10 overbound by a mean 12% (28% in the four with a halogen), where RPBE erred by 5%.", "In 25 such steps whose site and path were searched again, from other seeds and harder, the barrier moved by a mean 0.09 eV (16%). It fell by 0.1 to 0.2 eV in four, and rose by 0.1 to 0.5 eV in six. ", "Energies are electronic ones, extrapolated to no smearing, with no zero-point, thermal or entropy terms and no spin–orbit coupling. They hold for this slab and coverage, and the slab's size wasn't varied for this case.", "The adatom stands for one that a step edge, an ion or earlier etching has supplied, and the cost of making it isn't included. Real metals often etch through a thicker reacted layer, or as dimers and trimers, which weren't calculated."], "reacting_bonds": {"mechanism_searched": "The adatom binds one more Br, which may also stay bound to the terrace. The path ends at the adsorbed CuBr, if that has a minimum, and the desorption is then given only as an energy.", "bonds_to_form": ["Cu65–Br66"], "bonds_free_to_break_or_stay": ["Cu58–Br66", "Cu63–Br66", "Cu59–Br66"]}, "outcome": "One saddle was found on the path. The step's largest rise is from the surface before the step to the products apart. The barrier counts from before a move of 2.4 Å to the path's start, whose own saddle wasn't located. At the path's end the new ligand is on 2 terrace atoms.", "values": [{"quantity": "barrier", "definition": "The energy of the saddle less that of the surface before the step. The path itself starts 0.05 eV above the latter, and no saddle between those two was converged.", "eV": {"r²SCAN+rVV10": 0.22, "rev-vdW-DF2": 0.19, "RPBE": 0.16}, "agreement": "The slab's 2 methods with dispersion span 0.03 eV, or 14% of r²SCAN+rVV10's value.", "zero_point_term_to_add_eV": {"r²SCAN+rVV10": 0.0}}, {"quantity": "reverse barrier", "definition": "The energy of the saddle less that of the path's end.", "eV": {"r²SCAN+rVV10": 0.05, "rev-vdW-DF2": 0.03, "RPBE": 0.04}, "agreement": "The slab's 2 methods with dispersion span 0.02 eV.", "zero_point_term_to_add_eV": {"r²SCAN+rVV10": 0.0}}, {"quantity": "largest rise", "definition": "Each method's own largest rise from one state to a later one, between the reactants and the products, among the states that it calculated. In r²SCAN+rVV10 it's from the surface before the step to the products apart.", "eV": {"r²SCAN+rVV10": 3.5, "rev-vdW-DF2": 2.91, "RPBE": 2.01}, "agreement": "The slab's 2 methods with dispersion span 0.59 eV, or 17% of r²SCAN+rVV10's value.", "zero_point_term_to_add_eV": {"r²SCAN+rVV10": -0.03}}, {"quantity": "reaction energy", "definition": "The energy of the products apart less that of the surface before the step. It's negative where the step releases energy. The surface after was relaxed from this path's end, and may not be in its lowest form.", "eV": {"r²SCAN+rVV10": 3.5, "rev-vdW-DF2": 2.91, "RPBE": 2.01}, "agreement": "The slab's 2 methods with dispersion agree on the sign, and span 0.59 eV, or 17% of r²SCAN+rVV10's value. RPBE, without dispersion, has the same sign as r²SCAN+rVV10.", "zero_point_term_to_add_eV": {"r²SCAN+rVV10": -0.03}}, {"quantity": "reaction energy before anything leaves", "definition": "The energy of the path's end less that of the surface before the step. The path's end may not be the adsorbed product's lowest form.", "eV": {"r²SCAN+rVV10": 0.17, "rev-vdW-DF2": 0.16, "RPBE": 0.11}, "agreement": "The slab's 2 methods with dispersion agree on the sign, and span 0.01 eV, or 6% of r²SCAN+rVV10's value. RPBE, without dispersion, has the same sign as r²SCAN+rVV10.", "zero_point_term_to_add_eV": {"r²SCAN+rVV10": 0.0}}, {"quantity": "desorption energy of what leaves", "definition": "The energy of the products apart less that of the path's end. It includes the surface's relaxation afterwards, and no barrier to it was searched for. The path's end may not be the adsorbed product's lowest form.", "eV": {"r²SCAN+rVV10": 3.33, "rev-vdW-DF2": 2.75, "RPBE": 1.89}, "agreement": "The slab's 2 methods with dispersion agree on the sign, and span 0.58 eV, or 17% of r²SCAN+rVV10's value. RPBE, without dispersion, has the same sign as r²SCAN+rVV10.", "zero_point_term_to_add_eV": {"r²SCAN+rVV10": -0.02}}], "rate_constants": {"about": "log₁₀ of rates in s⁻¹ over one saddle at one site, by harmonic transition-state theory. Each takes its method's energies, and r²SCAN+rVV10's quantum vibrations of the atoms that the zero-point terms cover, with those under 50 cm⁻¹ raised to that. The spread is that of the methods with dispersion. It isn't the whole error, since tunnelling, other paths, anharmonic motion and the other atoms' entropy are left out. None is given where a barrier is too low for the theory, or from a molecule that the method binds by under 3kT. They haven't been checked against measurements, and aren't rates of growth or etching.", "tables": [{"of": "From the surface before the step over the saddle. The products lie above this saddle, so the whole step can be far slower.", "rates": [{"celsius": 25, "log10_per_second": {"r²SCAN+rVV10": 8.6, "rev-vdW-DF2": 9.1, "RPBE": 9.7}, "spread_in_decades": 0.5}, {"celsius": 250, "log10_per_second": {"r²SCAN+rVV10": 10.2, "rev-vdW-DF2": 10.5, "RPBE": 10.9}, "spread_in_decades": 0.3}, {"celsius": 600, "log10_per_second": {"r²SCAN+rVV10": 11.1, "rev-vdW-DF2": 11.2, "RPBE": 11.5}, "spread_in_decades": 0.1}]}, {"of": "Backwards from the path's end over the saddle.", "rates": [{"celsius": 25, "log10_per_second": {"r²SCAN+rVV10": 11.4, "rev-vdW-DF2": 11.7, "RPBE": 11.5}, "spread_in_decades": 0.3}, {"celsius": 250, "log10_per_second": {"r²SCAN+rVV10": 11.8, "rev-vdW-DF2": 11.9, "RPBE": 11.8}, "spread_in_decades": 0.1}, {"celsius": 600, "log10_per_second": {"r²SCAN+rVV10": 12.0, "rev-vdW-DF2": 12.1, "RPBE": 12.0}, "spread_in_decades": 0.1}]}]}, "notes": ["A separate search found no form of the adsorbed product that lies more than 0.05 eV below the path's end in r²SCAN+rVV10."], "states": {"about": "All of these are r²SCAN+rVV10's, unless a key names another method. An atom's number is its place in the cell, and a bonded neighbour is any atom within about 1.3 times the sum of the covalent radii, which at a saddle can be a mere contact. Energies count from the surface before the step, with any arriving gas far away. An imaginary wavenumber is from DFT's curvature along a direction that the optimiser's model gave, so its size is a lower limit. Where a molecule has no bound empty level, its LUMO is a state of its box. A d band's centre is taken from 10 eV below the Fermi level to 5 eV above. The dipole is the whole cell's, and is positive where its positive end is on top.", "in_order": [{"state": "the surface before the step", "is": "a minimum", "energy_eV": 0.0, "lengths_Å": {"Cu65–Br66": 5.64, "Cu58–Br66": 2.57, "Cu63–Br66": 4.42, "Cu59–Br66": 2.57}, "bonded_neighbours_Å": {"Cu58": "8 Cu at 2.48 to 2.59, Br66 2.57", "Cu59": "8 Cu at 2.47 to 2.59, Br66 2.57", "Cu63": "8 Cu at 2.48 to 2.50", "Cu65": "Cu50 2.38, Cu62 2.38, Cu61 2.38, Cu49 2.38", "Br66": "Cu58 2.57, Cu55 2.57, Cu59 2.57, Cu54 2.57"}, "bader_charges_e": {"Cu58": 0.11, "Cu59": 0.11, "Cu63": -0.02, "Cu65": -0.02, "Br66": -0.48}, "work_function_eV": 4.51, "d_band_centres_from_the_fermi_level_eV": {"Cu58": -2.66, "Cu59": -2.65, "Cu63": -2.53, "Cu65": -2.23}, "dipole_e_Å": 0.07}, {"state": "the path's start", "is": "a minimum", "energy_eV": 0.05, "lengths_Å": {"Cu65–Br66": 3.8, "Cu58–Br66": 2.59, "Cu63–Br66": 2.59, "Cu59–Br66": 2.51}, "other_bonds_since_the_reactants": "Cu62–Br66 formed, and Cu54–Br66 and Cu55–Br66 parted"}, {"state": "the saddle", "is": "a saddle", "energy_eV": 0.22, "lengths_Å": {"Cu65–Br66": 2.99, "Cu58–Br66": 2.47, "Cu63–Br66": 3.31, "Cu59–Br66": 3.33}, "angles_deg": {"Cu58–Br66–Cu65": 102, "Cu63–Br66–Cu65": 87, "Cu59–Br66–Cu65": 124}, "imaginary_wavenumber_per_cm": 42, "bonded_neighbours_Å": {"Cu58": "Br66 2.47, 8 Cu at 2.49 to 2.58", "Cu59": "8 Cu at 2.47 to 2.56", "Cu63": "8 Cu at 2.46 to 2.54", "Cu65": "Cu62 2.37, Cu49 2.38, Cu61 2.39, Cu50 2.42", "Br66": "Cu62 2.47, Cu58 2.47"}, "bader_charges_e": {"Cu58": 0.13, "Cu59": 0.02, "Cu63": 0.03, "Cu65": 0.07, "Br66": -0.5}, "work_function_eV": 4.65, "dipole_e_Å": 0.0, "other_bonds_since_the_reactants": "Cu62–Br66 formed, and Cu54–Br66 and Cu55–Br66 parted"}, {"state": "the path's end", "is": "a minimum", "energy_eV": 0.17, "lengths_Å": {"Cu65–Br66": 2.48, "Cu58–Br66": 2.66, "Cu63–Br66": 3.91, "Cu59–Br66": 4.0}, "bonded_neighbours_Å": {"Cu58": "8 Cu at 2.50 to 2.57, Br66 2.66", "Cu59": "8 Cu at 2.47 to 2.55", "Cu63": "8 Cu at 2.46 to 2.52", "Cu65": "Cu62 2.38, Cu61 2.38, Cu49 2.40, Cu50 2.44, Br66 2.48", "Br66": "Cu65 2.48, Cu62 2.55, Cu58 2.66"}, "bader_charges_e": {"Cu58": 0.11, "Cu59": -0.01, "Cu63": -0.01, "Cu65": 0.14, "Br66": -0.49}, "work_function_eV": 4.7, "dipole_e_Å": -0.03, "other_bonds_since_the_reactants": "Cu62–Br66 formed, and Cu54–Br66 and Cu55–Br66 parted"}, {"state": "the surface after the step", "is": "a minimum", "bonded_neighbours_Å": {"Cu58": "8 Cu at 2.49 to 2.52", "Cu59": "8 Cu at 2.49 to 2.52", "Cu63": "8 Cu at 2.49 to 2.52"}, "bader_charges_e": {"Cu58": -0.02, "Cu59": -0.02, "Cu63": -0.02}, "work_function_eV": 4.66, "dipole_e_Å": 0.01}, {"state": "the leaving gas", "is": "a molecule of CuBr", "lengths_Å": {"Cu65–Br66": 2.15}, "bonded_neighbours_Å": {"Cu65": "Br66 2.15", "Br66": "Cu65 2.15"}, "bader_charges_e": {"Cu65": 0.46, "Br66": -0.46}, "homo_lumo_gap_eV": {"r²SCAN+rVV10": 2.42}}]}, "structures": {"about": "Positions in Å of the reacting groups and the atoms that hold them, with the vacuum along +z. The minima and saddles are r²SCAN+rVV10's. The slab is periodic in its plane, so two bonded atoms may be printed a cell apart.", "the path's start": "Cu49 5.07 5.00 11.33; Cu50 5.06 7.56 11.34; Cu58 -0.04 7.53 11.37; Cu59 -0.05 10.12 11.37; Cu61 2.51 5.01 11.34; Cu62 2.53 7.54 11.39; Cu63 2.54 10.11 11.37; Cu65 3.84 6.23 12.91; Br66 1.16 8.91 13.20", "the saddle": "Cu49 5.05 5.03 11.36; Cu50 5.07 7.56 11.34; Cu58 -0.05 7.54 11.41; Cu59 -0.01 10.10 11.32; Cu61 2.51 4.98 11.32; Cu62 2.54 7.59 11.34; Cu63 2.53 10.11 11.31; Cu65 3.75 6.28 12.91; Br66 1.30 7.90 13.46", "the path's end": "Cu49 5.04 5.03 11.36; Cu50 5.07 7.55 11.35; Cu58 -0.01 7.54 11.41; Cu59 0.00 10.08 11.30; Cu61 2.51 4.97 11.29; Cu62 2.52 7.63 11.33; Cu63 2.52 10.12 11.29; Cu65 3.68 6.28 12.90; Br66 1.46 7.14 13.59"}, "run_times": ["search for an adatom's site with the learned potential PET-MAD and D3(BJ), 2 runs (66 atoms): 236 to 298 s each on 16 vCPUs (AMD EPYC).", "r²SCAN+rVV10 relaxation, with the learned potential PET-MAD choosing the steps, 7 runs (64 to 66 atoms): 95 to 205 s each on 16 vCPUs (AMD EPYC, AMD EPYC 9755, Intel Xeon).", "r²SCAN+rVV10 single point, with a search for lower electronic states, 10 runs (64 to 66 atoms): 427 to 1,321 s each on 16 vCPUs (AMD EPYC, AMD EPYC 9755, Intel Xeon).", "r²SCAN+rVV10 relaxations of a molecule in the DFT code, from several shapes and spins (2 atoms): 324 s on 8 vCPUs (AMD EPYC).", "search for the step's paths with the learned potential PET-MAD and D3(BJ) (66 atoms): 324 s on 16 vCPUs (AMD EPYC).", "starts for a second search with the learned potential PET-MAD and D3(BJ) (66 atoms): 131 s on 8 vCPUs (AMD EPYC).", "searches for saddles and their ends with a learned potential, and not DFT, 6 runs (66 atoms): 3 to 17 s each on one shared H100.", "single points on a second search's paths with the learned potential PET-MAD and D3(BJ) (66 atoms): 45 s on 4 vCPUs (AMD EPYC).", "r²SCAN+rVV10 search for saddles and their ends in the DFT code, with the learned potential PET-MAD choosing the steps (66 atoms): 3,385 s on 16 vCPUs (AMD EPYC).", "r²SCAN+rVV10 relaxation of a molecule in the DFT code, with the learned potential PET-MAD choosing the steps, 2 runs (2 atoms): 24 to 27 s each on 8 vCPUs (AMD EPYC, Intel Xeon).", "r²SCAN+rVV10 single point of a molecule in the DFT code, with a search for lower electronic states, 2 runs (2 atoms): 42 to 48 s each on 8 vCPUs (AMD EPYC, Intel Xeon).", "rev-vdW-DF2 single point of a molecule in the DFT code, with a search for lower electronic states (2 atoms): 11 s on 8 vCPUs (AMD EPYC).", "RPBE single point of a molecule in the DFT code, with a search for lower electronic states (2 atoms): 6 s on 8 vCPUs (AMD EPYC).", "rev-vdW-DF2 single point, with a search for lower electronic states, 2 runs (66 atoms): 375 to 397 s each on 16 vCPUs (AMD EPYC, Intel Xeon 6975P-C).", "RPBE single point, with a search for lower electronic states, 2 runs (66 atoms): 272 to 470 s each on 16 vCPUs (AMD EPYC 9755, Intel Xeon).", "rev-vdW-DF2 single points on 3 structures in the DFT code, with a search for lower electronic states (66 atoms): 669 s on 16 vCPUs (AMD EPYC).", "RPBE single points on 3 structures in the DFT code, with a search for lower electronic states (66 atoms): 1,213 s on 16 vCPUs (Intel Xeon).", "r²SCAN+rVV10 force constants by finite differences in the DFT code, 4 runs (64 to 66 atoms): 833 to 2,626 s each on 16 vCPUs (AMD EPYC, AMD EPYC 9755).", "r²SCAN+rVV10 force constants by finite differences in the DFT code (2 atoms): 26 s on 8 vCPUs (AMD EPYC).", "relaxations with a learned potential, and not DFT (66 atoms): 1 s on one shared H100.", "r²SCAN+rVV10 rough relaxation of a proposed saddle across its mode in the DFT code, with the learned potential PET-MAD choosing the steps (66 atoms): 195 s on 16 vCPUs (AMD EPYC 9755)."]}